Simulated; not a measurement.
{"formula": "Na2B8O13", "space_group": "P2_1/c", "property": "relaxed structure and ground state", "method": {"name": "AM05", "program": "VASP 6.6.1", "in_general": "The crystal is relaxed with density functional theory in VASP, a plane-wave PAW code, using AM05, a GGA functional, with spin. DFT starts from a learned potential's guess (PET-MAD or PET-OMat) where that lies near the starting structure, and from the starting structure too where the guess goes far. A few collinear magnetic orders are tried wherever a moment survives, and the relaxation keeps the starting symmetry unless such an order lowers it. All this is at 0 K, for perfectly ordered crystals, without zero-point energy, spin–orbit coupling, a Hubbard U or long-range dispersion forces. VASP gives the energies, forces and stresses, and our own optimiser moves the atoms and the cell, with the stress corrected for the finite cutoff."}, "structure": {"cell": {"a": 8.64, "b": 18.044, "c": 6.614, "beta": 93.99}, "sites": [["Na", "4e", 0.0578, 0.1405, 0.4326], ["Na", "4e", 0.4042, 0.6012, 0.4593], ["B", "4e", 0.0016, 0.6741, 0.5076], ["B", "4e", 0.198, 0.0805, 0.952], ["B", "4e", 0.2034, 0.011, 0.6053], ["B", "4e", 0.2549, 0.2128, 0.931], ["B", "4e", 0.2539, 0.508, 0.7525], ["B", "4e", 0.243, 0.7451, 0.981], ["B", "4e", 0.3056, 0.6101, 0.9989], ["B", "4e", 0.4939, 0.2064, 0.4507], ["O", "4e", 0.0527, 0.1058, 0.0376], ["O", "4e", 0.0948, 0.2279, 0.9168], ["O", "4e", 0.1618, 0.0635, 0.7369], ["O", "4e", 0.1506, 0.6927, 0.4664], ["O", "4e", 0.1871, 0.033, 0.4012], ["O", "4e", 0.1927, 0.6744, 0.9827], ["O", "4e", 0.2532, 0.5589, 0.1519], ["O", "4e", 0.2694, 0.0185, 0.0623], ["O", "4e", 0.3118, 0.1441, 0.9581], ["O", "4e", 0.3392, 0.223, 0.4162], ["O", "4e", 0.3134, 0.5766, 0.799], ["O", "4e", 0.4009, 0.7376, 0.492], ["O", "4e", 0.4596, 0.6362, 0.0734]], "relaxed_in": "AM05", "starting_structure": "a measured one from the Crystallography Open Database", "before_relaxation": {"space_group": "P2_1/c", "cell": {"a": 8.429, "b": 17.796, "c": 6.542, "beta": 96.49}, "sites": [["Na", "4e", 0.0367, 0.1374, 0.4181], ["Na", "4e", 0.4234, 0.5994, 0.459], ["B", "4e", 0.0231, 0.6733, 0.5148], ["B", "4e", 0.1859, 0.0818, 0.9384], ["B", "4e", 0.199, 0.0115, 0.5938], ["B", "4e", 0.2327, 0.216, 0.9183], ["B", "4e", 0.2561, 0.5058, 0.7429], ["B", "4e", 0.2626, 0.7448, 0.9731], ["B", "4e", 0.3181, 0.6079, 0.9918], ["B", "4e", 0.4724, 0.2023, 0.4463], ["O", "4e", 0.0363, 0.1046, 0.0232], ["O", "4e", 0.0693, 0.2287, 0.9068], ["O", "4e", 0.1474, 0.0622, 0.7236], ["O", "4e", 0.171, 0.691, 0.4608], ["O", "4e", 0.1824, 0.0334, 0.3888], ["O", "4e", 0.2062, 0.6745, 0.969], ["O", "4e", 0.2563, 0.5578, 0.1435], ["O", "4e", 0.2702, 0.0218, 0.0526], ["O", "4e", 0.2964, 0.148, 0.9417], ["O", "4e", 0.3143, 0.2179, 0.403], ["O", "4e", 0.3257, 0.573, 0.7921], ["O", "4e", 0.4237, 0.7405, 0.4891], ["O", "4e", 0.4761, 0.6324, 0.0766]]}}, "values": {"volume_Å3_per_atom": 11.18, "density_g_per_cm3": 2.2, "band_gap_eV": 5.49, "least_direct_gap_eV": 5.49, "magnetic_order": "none"}, "measured": ["The calculation began from the structure of COD 8103738 (Zeitschrift fuer Kristallographie (149,1979-) 217 444 2002)."], "notes_on_the_results": {"notes": ["Relaxed Na₂B₈O₁₃: space group P2_1/c, 92 atoms in the primitive cell, 11.18 Å³ per atom, 2.20 g/cm³", "Neighbours: Na1 has 7 O at 2.25 to 3.08 Å [1 more O at 3.23 Å]. Na2 has 8 O (7 at 2.46 to 2.75 and 1 at 3.20 Å) [2 more O at 3.77 to 3.87 Å]. B1, B3, B4, B5, B6 and B8 have 3 O at 1.34 to 1.41 Å. B2 and B7 have 4 O at 1.45 to 1.52 Å. O1, O2, O3, O11 and O12 have 2 B at 1.35 to 1.48 Å (117 to 136° apart) and 1 Na at 2.40 to 2.68 Å. O4, O10 and O13 have 2 B at 1.34 to 1.46 Å (122 to 137° apart) and 1 Na at 2.70 to 2.86 Å. O5 has 2 B at 1.39 and 1.41 Å (121° apart) and 1 Na at 2.25 Å. O6 and O9 have 2 B (1 at 1.34 to 1.35 and 1 at 1.51 to 1.52 Å) (118 to 121° apart) and 1 Na at 2.35 to 2.59 Å. O7 and O8 have 2 B at 1.36 to 1.47 Å (122 to 132° apart) and 2 Na (1 at 2.46 to 2.57 and 1 at 3.08 to 3.20 Å). The shortest Na–B distance is 2.85 Å.", "Elemental O couldn't be calculated in AM05, so there is no formation energy.", "Magnetism: no moments survive from a start with parallel spins.", "Band gap (AM05): 5.49 eV, direct, at Γ."]}, "run_times": {"this_calculation": ["The learned potential PET-MAD, first guess at the structure, which DFT may not use (92 atoms): 47 s on 4 vCPUs (AMD EPYC).", "VASP, AM05 single point, 2 runs (92 atoms): 16 min (20 k-points) and 3.0 h (6 k-points, spin-polarised, light settings) on 32 vCPUs (AMD EPYC).", "The learned potential PET-OMat, finite-difference Hessian to precondition DFT's relaxation (92 atoms): 58 s on 4 vCPUs (AMD EPYC).", "VASP, AM05 relaxation (92 atoms, 6 k-points, 11 steps): 57 min on 32 vCPUs (Intel Xeon).", "VASP, AM05 single point with band energies (92 atoms, 12 k-points, bands at 39 k-points): 35 min on 32 vCPUs (AMD EPYC).", "Together these used 154 vCPU-hours."]}}